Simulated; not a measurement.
{"fragment": "Ta(HI)(NH)I4", "formula": "TaH2NI5", "face": "ε-TaN(10-11)", "about": "Part of a network of reactions for the thermal atomic layer deposition of TaN on itself. The slab was cut from the crystal at rev-vdW-DF2's lattice (a = 5.210, c = 2.913 Å), and is 9.2 Å thick, with its lowest 58% of atoms held and N outermost. In rev-vdW-DF2 it had the lowest surface energy of 12 endings with the film's own formula, of 4 low-index faces that aren't polar, each in its smallest cell. In rev-vdW-DF2's tests of this slab with Cl, CO and an adatom, a finer k-mesh than the energies' moved an energy of adsorption by up to 0.02 eV (0.7%), a wider cell (where the site was the same) by 0.006 eV (0.3%), and more held layers by 0.03 eV (1.1%), where the percentages are of those energies' mean size. Vibrations are taken on a rigid slab, so by the reduced mass the stretch of a bond to one of its N, other than H's, can be a quarter or more too low. The film is taken to be this form of the crystal, though it may grow in another, or be amorphous.", "method": "Plane-wave PAW DFT. rev-vdW-DF2 made the structures and vibrations, from starts that learned potentials proposed, and r²SCAN+rVV10, optB88-vdW and RPBE are single points on those structures. optB88-vdW is close kin to rev-vdW-DF2, so their agreement shows little, and RPBE has no dispersion, so it binds large fragments too weakly. A star marks what is adsorbed. Each fragment is alone in its cell on a clean face, where a film that grows is crowded and rough. Energies are electronic, with no zero-point energy unless they say so. The slab is Ta48N48, with its lowest 56 atoms held, in a cell of 1.12 nm² by 27.5 Å, with a dipole correction. Its k-mesh is 2×2 shifted for structures and 3×3 shifted for energies, which are extrapolated from a Gaussian smearing of 0.2 eV. Each energy had a search for lower electronic states. rev-vdW-DF2's also tested for a magnet, and the other methods have spin only where it found one. Free molecules and solids were relaxed in rev-vdW-DF2 too, in cells and meshes of their own, and each method has one cutoff for them and the slab. Atoms count as bonded within 1.22 times the sum of their covalent radii plus 0.1 Å, and hollows of different stacking aren't told apart. Wavenumbers are with the slab held still, so by the reduced mass the stretch of a bond to one of its atoms is too low, by up to about half where that atom is much the lighter.", "search": "The learned potential PET-MAD relaxed 112 starts, which were made by docking it at random sites. It then tried 96 changes to the lowest. Another learned potential relaxed 144 more starts. DFT relaxed 6 of the proposed structures. Its state came from none of those searches' starts, but from a second search or a saddle's descent.", "known_errors": ["Against 9 binding energies of H, O and small molecules on Ru, Rh and Ir, derived from measurements, the mean absolute error was 0.33 eV (29% of the mean size) in rev-vdW-DF2, 0.49 (43%) in r²SCAN+rVV10, 0.33 (29%) in optB88-vdW and 0.29 (25%) in RPBE. In rev-vdW-DF2, all of them were too strong. RPBE's error is mostly that of NH₃ and two alkanes, which it binds too weakly or not at all. In rev-vdW-DF2, 7 differences between them of over 0.2 eV (0.61 on average) were 25% off, and 100% had the right sign. So rev-vdW-DF2 missed our pass mark (0.2 eV and 25%, with differences under 50% off and 85% right in sign). Trends between faces are barely tested. No measured case had a halogen, a precursor or a large ligand, or was on Mo or a compound.", "In all 26 whole reactions that were checked against tabulated enthalpies (of metal halides, carbonyls and RuO₄), all four methods put the way from the gaseous precursor to the film too far uphill, by a mean 1.6 to 1.9 eV a molecule (47% to 57% of the mean size). Their spread doesn't show this error, and how it's shared among the steps is unknown.", "A random 75 early fragments were searched again, about three times as hard and from another seed. In rev-vdW-DF2 that found a state over 0.1 eV lower (3% of a mean formation energy) in 6 of them, by at most 0.8 eV. The larger ones among them had had about 50 to 65 starts on PET-MAD, where later ones have 112."], "first_starts_that_became_something_else_on_PET-MAD": {"Ta(NH)I3* + H* + 2 I*": 29, "Ta(NH)I2* + H* + 3 I*": 22, "Ta(NH)I2* + HI* + 2 I*": 15, "Ta(NH)I3* + HI* + I*": 9, "others": 31}, "formation_energy_eV": {"reaction": "Ta(solid) + 5 HI(g) + NH3(g) → Ta(HI)(NH)I4* + 3 H2(g)", "rev-vdW-DF2": -6.95, "r²SCAN+rVV10": -7.82, "optB88-vdW": -7.52, "RPBE": -4.11, "range": "3.71 eV, 56% of their mean size (0.87 eV without RPBE)", "signs": "agree"}, "in_rev-vdW-DF2": {"bonded": "I to 1 Ta (×3); N to 2 Ta", "bonds_to_the_slab_Å": {"I4–Ta(s)": [2.95], "I5–Ta(s)": [2.96], "I6–Ta(s)": [2.99], "N8–Ta(s)": [2.13, 2.25]}, "own_bonds_Å": {"Ta1–I2": 3.04, "I2–H3": 1.66, "Ta1–I4": 2.89, "Ta1–I5": 2.83, "Ta1–I6": 3.13, "Ta1–I7": 2.71, "Ta1–N8": 1.97, "Ta1–H9": 2.13, "N8–H9": 1.07}, "bader_charge_e": -1.16, "bader_charges_e": {"Ta1": 1.69, "I2": 0.13, "H3": -0.07, "I4": -0.44, "I5": -0.41, "I6": -0.5, "I7": -0.48, "N8": -1.4, "H9": 0.32}, "work_function_eV": {"clean": 4.28, "with_it": 4.37}, "d_band_centre_of_the_bonded_atoms_when_clean_eV": 0.86, "moment_of_the_cell_μB": 0.99, "largest_move_of_a_slab_atom_Å": 0.15, "wavenumbers_cm-1": "16i 23 24 28 39 47 53 55 62 66 82 87 90 97 107 113 135 189 262 305 364 456 559 671 958 2015 2805", "structure_Å": "Ta1 0.00 0.00 2.56; I2 1.53 2.61 2.79; H3 1.90 2.36 4.39; I4 -1.61 -2.38 2.26; I5 -2.27 1.66 2.31; I6 2.87 -1.18 2.18; I7 0.04 -0.36 5.25; N8 -0.10 0.17 0.60; H9 0.96 0.25 0.68; Ta(s) -1.09 -3.34 -0.48; Ta(s) -1.15 1.88 -0.43; Ta(s) 4.23 -0.72 -0.45; Ta(s) 0.18 -0.80 -1.28"}, "doubts": ["Some of these results are doubtful; see the notes after them."], "notes_on_the_results": {"doubts": ["In DFT 5 of its 6 starts didn't stay whole, and the lowest of those became Ta(HI)(NH)I* + 3 I*, so this minimum may be a high and short-lived one, whose energy is no guide to how strongly the face binds it."]}, "run_times": ["a search for a fragment's poses with the learned potential PET-MAD (105 atoms): 1,151 s on 16 vCPUs (Intel Xeon).", "relaxations with a learned potential, and not DFT (105 atoms): 44 s on one shared H100.", "rev-vdW-DF2 relaxation of a slab, 7 runs (96 to 105 atoms): 72 to 2,711 s each on 16 vCPUs (AMD EPYC, Intel Xeon).", "rev-vdW-DF2 single point on a slab, with a search for lower electronic states, 2 runs (96 atoms): 88 to 674 s each on 16 vCPUs (AMD EPYC, Intel Xeon).", "r²SCAN+rVV10 single point on a slab, with a search for lower electronic states (96 atoms): 280 s on 16 vCPUs (AMD EPYC).", "optB88-vdW single point on a slab, with a search for lower electronic states (96 atoms): 127 s on 16 vCPUs (Intel Xeon).", "RPBE single point on a slab, with a search for lower electronic states (96 atoms): 103 s on 16 vCPUs (Intel Xeon).", "rev-vdW-DF2 single point on a slab, with a search for lower electronic states (105 atoms): 284 s on 32 vCPUs (AMD EPYC).", "rev-vdW-DF2 force constants of an adsorbate by finite differences in the DFT code, 2 runs (105 atoms): 1,541 to 3,114 s each on 16 vCPUs (AMD EPYC).", "r²SCAN+rVV10 single point on a slab, with a search for lower electronic states (105 atoms): 2,479 s on 32 vCPUs (Intel Xeon).", "optB88-vdW single point on a slab, with a search for lower electronic states (105 atoms): 349 s on 32 vCPUs (Intel Xeon).", "RPBE single point on a slab, with a search for lower electronic states (105 atoms): 272 s on 32 vCPUs (AMD EPYC)."]}